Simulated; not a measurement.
{"formula": "RbScPb", "space_group": "P4/nmm", "property": "band gap", "method": {"name": "HSE06, without phonons or spin–orbit coupling, but for the values that name the coupling", "program": "dft", "known_error": "In our tests on 56 compounds of Tl, Pb or Bi, HSE06 without spin–orbit coupling missed the measured gap by 0.5 eV on average, and was usually too wide."}, "notes": ["HSE06's band edges were sought on its k-mesh, at points where the ground state's bands lie at or near their edges, and where its own levels pointed to a narrower gap. So a place that symmetry doesn't fix is usually taken from those bands, and is only rough.", "The change that spin–orbit coupling makes to the gap is from HSE06 made self-consistent with it.", "In our tests on 16 gaps under 4 eV, HSE06 with the coupling was 0.2 eV narrower than measured on average, and it can be 1 eV narrower in an ionic crystal.", "Coordinates of k are in the reciprocal axes of the conventional cell."], "values": {"band_gap_eV": 1.14, "gap_type": "direct", "valence_top_at": "near k = (0.37, 0.37, 0)", "conduction_bottom_at": "near k = (0.37, 0.37, 0)", "least_direct_gap_eV": 1.14, "band_gap_with_spin_orbit_eV": 0.98, "least_direct_gap_with_spin_orbit_eV": 0.98}, "structure": {"origin_choice": 2, "cell": {"a": 5.213, "c": 8.353}, "sites": [["Rb", "2c", 0.25, 0.25, 0.3645], ["Sc", "2a", 0.75, 0.25, 0], ["Pb", "2c", 0.25, 0.25, 0.8308]], "relaxed_in": "r²SCAN", "starting_structure": "a calculated one from the Alexandria database"}, "ground_state": {"method": "r²SCAN", "program": "dft", "energy_above_hull_meV_per_atom": 15, "band_gap_eV": 0.78, "band_gap_with_spin_orbit_eV": 0.6, "magnetic_order": "none"}, "run_times": {"this_property": ["HSE06 single point with band energies, 2 runs (6 atoms, bands at 2 k-points): 9 s (18 k-points) and 21 s (64 k-points) on 16 vCPUs (Intel Xeon).", "HSE06+SOC single point with band energies (6 atoms, 18 k-points, bands at 2 k-points): 32 s on 16 vCPUs (Intel Xeon).", "Together these used 17 vCPU-minutes."]}}